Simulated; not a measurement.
{"formula": "CaFe4Sb12", "space_group": "Im-3", "property": "relaxed structure and ground state", "method": {"name": "revPBE+D3", "program": "dft", "in_general": "The crystal is relaxed with density functional theory in a plane-wave PAW code, using revPBE+D3, with spin. That is revPBE, a GGA functional, with the D3(BJ) correction for dispersion forces. DFT starts from a learned potential's guess (PET-MAD or PET-OMat) where that lies near the starting structure, and from the starting structure too where the guess goes far. A few collinear magnetic orders are tried wherever a moment survives, and the relaxation keeps the starting symmetry unless such an order lowers it. All this is at 0 K, for perfectly ordered crystals, without zero-point energy, spin–orbit coupling or a Hubbard U."}, "structure": {"cell": {"a": 9.024}, "sites": [["Ca", "2a", 0, 0, 0], ["Fe", "8c", 0.25, 0.25, 0.25], ["Sb", "24g", 0, 0.1613, 0.3354]], "relaxed_in": "revPBE+D3", "starting_structure": "a calculated one from the Materials Project", "before_relaxation": {"space_group": "Im-3", "cell": {"a": 9.159}, "sites": [["Ca", "2a", 0, 0, 0], ["Fe", "8c", 0.25, 0.25, 0.25], ["Sb", "24g", 0, 0.1606, 0.3349]]}}, "values": {"volume_Å3_per_atom": 21.61, "density_g_per_cm3": 7.79, "formation_energy_eV_per_atom": -0.237, "band_gap_eV": 0.0, "magnetic_order": "ferromagnetic", "net_spin_moment_μB_per_formula_unit": 1.97, "largest_atomic_spin_moment_μB": 0.55}, "notes_on_the_results": {"notes": ["Relaxed CaFe₄Sb₁₂: space group Im-3, 17 atoms in the primitive cell, 21.61 Å³ per atom, 7.79 g/cm³", "Neighbours: Ca has 12 Sb at 3.36 Å [distorted icosahedron]. Fe has 6 Sb at 2.51 Å [octahedron, angles 85 to 95°]. Sb has 2 Fe at 2.51 Å (128° apart), 2 Sb at 2.91 and 2.97 Å and 1 Ca at 3.36 Å. The shortest Ca–Fe distance is 3.91 Å.", "Formation energy: −0.237 eV per atom, from fcc Ca (space group Fm-3m), ferromagnetic bcc Fe (space group Im-3m) and rhombohedral Sb (space group R-3m).", "Magnetism: ferromagnetic, with a net moment of 1.97 μB per formula unit (μ₀M = 0.063 T). The moments within atomic spheres, whose radii are about 0.4 of each atom's shortest bond and so grow with it, are Ca −0.04, Fe 0.55 μB.", "This is the lowest state found from 11 collinear starts. On the structure relaxed from parallel spins, rougher runs with fewer k-points give the states these energies in meV per Fe, by the share of Fe–Fe pairs that are opposed: parallel, 0; 1/3 at 4.51 Å and 2/3 at 6.38 Å, +12.3; 1/6 at 4.51 Å and 1/3 at 6.38 Å, +12.5; 1/3 at 4.51 Å and half at 6.38 Å, +18.4; all at 4.51 Å and none at 6.38 Å, +18.6. With each relaxed and with the full k-points, the best other state lies 11.8 meV per Fe higher. The list leaves out further states, from +21 up.", "Band gap (revPBE+D3): none, so it is a metal. The density of states at the Fermi level, averaged over about 0.1 eV, is 0.78 per eV per atom. Its spin polarisation is 96%, in favour of the minority spin. It isn't a half-metal: the majority spin has a gap of 0.36 eV, but the Fermi level lies 0.27 eV below it."]}, "run_times": {"this_calculation": ["revPBE+D3 single point, 8 runs (17 atoms): from 7 s (5×5×5 k-mesh, light settings) to 26 s (256 k-points, spin-polarised) on 4 vCPUs (AMD EPYC), summing to 1.8 min.", "revPBE+D3 single point, 11 runs (spin-polarised): from 9 s (34 atoms, 54 k-points, light settings) to 91 s (68 atoms, 64 k-points) on 16 vCPUs, summing to 6.2 min.", "revPBE+D3 relaxation, 5 runs (spin-polarised): from 13 s (17 atoms, 5×5×5 k-mesh, 5 steps) to 2.2 min (68 atoms, 24 k-points, 4 steps) on 16 vCPUs, summing to 4.5 min.", "revPBE+D3 single point with band energies, 3 runs (17 atoms, 256 k-points, spin-polarised): from 17 s (bands at 19 k-points) to 41 s (bands at 59 k-points) on 16 vCPUs, summing to 77 s.", "s-dftd3, D3 dispersion energies at several volumes (17 atoms): 1 s on 4 vCPUs (AMD EPYC).", "Together these used 3.3 vCPU-hours."]}}